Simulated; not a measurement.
{"formula": "La3NBr6", "space_group": "Pbca", "property": "relaxed structure and formation energy", "method": {"name": "r²SCAN+rVV10", "program": "dft"}, "notes": ["A learned potential took the relaxation's first steps, and DFT finished it. No distortion of lower symmetry was looked for, except any that an order of spins or orbitals brings, so the crystal may be unstable against one.", "The hull is built from a list of measured and predicted phases of these elements, in the same method. Most of those were relaxed by a learned potential and then loosely by DFT, which in a few left the potential's cell as it was.", "A label such as La1 counts that element's sites, in the structure's order.", "The formation energy is relative to double hcp La, N₂ molecules and solid Br₂.", "Our list of phases has no other structure of this formula, so none was compared.", "The gap of a halide in r²SCAN+rVV10 is typically 25 to 35% too narrow, by our tests."], "values": {"formation_energy_eV_per_atom": -2.273, "energy_above_hull_meV_per_atom": 0, "cohesive_energy_eV_per_atom": 4.91, "band_gap_eV": 3.52, "gap_is_direct": true, "least_direct_gap_eV": 3.52, "density_g_per_cm3": 5.32, "volume_Å3_per_atom": 28.39, "magnetic_order": "none", "dimensions_of_bonding": 3, "is_polar": false, "nearest_neighbours_Å": {"La–N": 2.29, "La–Br": 2.98}, "neighbours": {"La1 and La3": "1 N at 2.29 to 2.36 Å and 7 Br at 2.98 to 3.58 Å [more Br from 3.98 Å]", "La2": "2 N at 2.42 and 2.47 Å (81° apart) and 6 Br at 2.98 to 3.33 Å [1 more Br at 4.16 Å]", "N": "4 La at 2.29 to 2.47 Å", "Br1 and Br3": "3 La at 2.98 to 3.24 Å", "Br2": "3 La (1 at 3.10, 1 at 3.15 and 1 at 3.27 Å)", "Br4": "4 La at 3.07 to 3.31 Å", "Br5": "3 La (1 at 2.98, 1 at 2.99 and 1 at 3.58 Å, the nearest two 82° apart)", "Br6": "4 La at 3.09 to 3.33 Å"}, "shortest_distances_of_other_pairs_Å": {"La–La": 3.71}, "lowest_mixture_of_other_formulas": [{"formula": "La2NBr3", "space_group": "I4_1/a", "share_of_atoms": 0.6, "formation_energy_eV_per_atom": -2.248, "structure_is_by_analogy": true}, {"formula": "LaBr3", "space_group": "P6_3/m", "share_of_atoms": 0.4, "formation_energy_eV_per_atom": -2.301, "structure_is_from": "the Materials Project"}], "energy_above_that_mixture_meV_per_atom": -4}, "structure": {"cell": {"a": 11.222, "b": 11.807, "c": 17.137}, "sites": [["La", "8c", 0.01, 0.2187, 0.0504], ["La", "8c", 0.1368, 0.0206, 0.4407], ["La", "8c", 0.1549, 0.0385, 0.6734], ["N", "8c", 0.0491, 0.0918, 0.5599], ["Br", "8c", 0.035, 0.6874, 0.1247], ["Br", "8c", 0.1041, 0.5887, 0.7744], ["Br", "8c", 0.1306, 0.5611, 0.3383], ["Br", "8c", 0.1403, 0.5318, 0.5545], ["Br", "8c", 0.1653, 0.2101, 0.1914], ["Br", "8c", 0.2429, 0.2163, 0.9531]], "relaxed_in": "r²SCAN+rVV10", "before_relaxation": {"source": "a calculated one from the Materials Project", "space_group": "Pbca", "cell": {"a": 11.275, "b": 11.951, "c": 17.274}, "sites": [["La", "8c", 0.0099, 0.2206, 0.0503], ["La", "8c", 0.1368, 0.0201, 0.4416], ["La", "8c", 0.152, 0.0385, 0.673], ["N", "8c", 0.0477, 0.0915, 0.5598], ["Br", "8c", 0.0344, 0.6856, 0.1237], ["Br", "8c", 0.1053, 0.5839, 0.7745], ["Br", "8c", 0.1313, 0.5642, 0.3383], ["Br", "8c", 0.1421, 0.5308, 0.5549], ["Br", "8c", 0.1642, 0.2144, 0.1899], ["Br", "8c", 0.2434, 0.2157, 0.9538]]}}, "notes_on_the_results": {"notes": ["Through its 1 N and 7 Br, La1 shares faces with 2 La, edges with 5 La, and corners with 5 La. Through its 2 N and 6 Br, La2 shares faces with 3 La, edges with 5 La, and corners with 2 La. Through its 1 N and 7 Br, La3 shares a face with 1 La, edges with 4 La, and corners with 7 La.", "The relaxed crystal is itself among the listed phases, one from the Materials Project, and the Materials Project or the COD lists a sample in its space group.", "No moments survive from a start with parallel spins.", "The band gap is direct, at Γ."], "on_the_method": {"known_error": "On compounds with a large volume per atom in our tests, it missed measured formation enthalpies by 0.06 eV per atom and volumes by 1.7% on average. Its competing phases and elements may have used any of our builds. Put on one zero, their energies agreed within 0.13 meV per atom in nine of ten, but about one magnetic run in fifty ended in another state."}}, "run_times": {"relaxation_and_ground_state": ["The learned potential PET-MAD, first guess at the structure, which DFT may not use (80 atoms): 20 s on 4 vCPUs (AMD EPYC).", "r²SCAN+rVV10 single point, 2 runs (80 atoms): 80 s (4 k-points, spin-polarised) and 95 s (24 k-points) on 16 vCPUs (Intel Xeon).", "r²SCAN+rVV10 relaxation (80 atoms, 4 k-points, 5 steps): 71 s on 16 vCPUs (Intel Xeon).", "r²SCAN+rVV10 single point with band energies, 2 runs (80 atoms, 4 k-points): 43 s (bands at 4 k-points) and 1.9 min (bands at 19 k-points) on 16 vCPUs (Intel Xeon).", "Together these used 1.8 vCPU-hours."]}}